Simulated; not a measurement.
{"title": "HF replacing NH₂ on (*O)₃Si(NH₂), with a neighbouring group of the surface as the proton's relay, on α-cristobalite SiO₂(101) with 4.9 NH₂ per nm²", "sort": "exchange of an end group", "process": "chemical etching, by neutral molecules or atoms in a vacuum, with no ions, light or solvent", "equation": "(*O)₃Si(NH₂) + HF(g) → (*O)₃SiF + NH₃(g)", "notation": "A star marks an atom that is bound to the rest of the solid, a dot a dangling bond, and (g) one molecule or atom in the gas.", "surface": "α-cristobalite SiO₂(101) with 4.9 NH₂ per nm².", "molecules": ["HF, hydrogen fluoride"], "series": [{"series": "A molecule breaks one of a surface atom's bonds (the etchant: HF; the surface: α-cristobalite SiO₂(101) with 4.9 NH₂ per nm²; the site: 1; the bond: to NH₂; the atom's end groups: (NH₂); the atom's bonds to the solid: 3)", "what_changes": "the proton's relay", "here": "a group of the surface"}, {"series": "A molecule breaks one of a surface atom's bonds (the etchant: HF; the proton's relay: a group of the surface; the atom's end groups: (NH₂); the atom's bonds to the solid: 3; the kind of bond: an end group's)", "what_changes": "the surface and its site", "here": "α-cristobalite SiO₂(101) with 4.9 NH₂ per nm²; site 1; (*O)₃Si(NH₂); bond to NH₂"}], "method": {"slab": "The slab was cut from the bulk crystal, with two sheets of tetrahedra. Its lowest layers are held at the bulk's places, and their cut bonds are capped with H. Its top was annealed with the learned potential PET-MAD-S 1.6, and r²SCAN+rVV10 then chose among several forms. For this record DFT relaxed all but the 40 held atoms of the slab's 120 (Si₃₂N₈H₂₄O₅₆), in a periodic cell of 12.86 by 12.86 Å at 99° (1.63 nm²) that is 25 Å high. The cell's sides and the held atoms' places were set beforehand, with our DFT code, another plane-wave PAW code.", "dft": "Plane-wave PAW DFT in VASP 6.6.1, with a cutoff of 500 eV, the Γ point alone, Gaussian smearing of 0.01 eV and a dipole correction. Each gas is one molecule in a box, at the same cutoff. The PAW datasets are VASP's F_GW_new, H_GW, N_GW_new, O_GW_new and Si, whose projectors are applied in real space on slabs. Structures were converged on r²SCAN+rVV10's own forces, to 0.03 eV/Å unless a doubt says otherwise, by our optimiser, in which a learned potential only chooses the next point. Each energy is then a single point from a fresh start, with its total moment held at a whole number. Where a closed shell on a slab had orbitals that polarise easily, or a narrow gap, a start with opposed moments was tried too, and a triplet if that won, if the gap was narrow or, in r²SCAN+rVV10, if one atom had filled and empty levels close together. A molecule with a small gap was tried at other total moments. Other methods began from r²SCAN+rVV10's moments, and on a slab kept an open shell's total. The lowest state is given, and that search can miss a lower one. The values in HSE06-D3(BJ), rev-vdW-DF2 and RPBE are such single points on r²SCAN+rVV10's structures, and not those methods' own minima or saddles. RPBE has no dispersion term, so can put a state that dispersion binds, as it does a large adsorbed molecule, far too high. Short launches in RPBE start each run, seed its spins, and print the charges of r²SCAN+rVV10's orbitals, which they then hold still. Their energies and forces, of which VASP can warn, aren't used. HSE06's exact exchange is on VASP's coarser grid (PRECFOCK = Fast), which by an estimate puts about 1% of such cases off by 0.02 to 0.05 eV, or over 10% of a small value.", "search": "Paths were searched with the potential PET-MAD (PET-MAD-S 1.6, learned from r²SCAN without spin), with D3(BJ) added. From 2 choices of reacting atoms it relaxed 175 poses with the bonds half made, tried to climb from 5 of them to saddles, and drove the bonds from 16 other starts, and found 11 paths, repeats included. 5 of the lowest paths were then tried in DFT. The record gives one that runs downhill from the gas if there is one, and otherwise the lowest, preferring those without side reactions. Each saddle has a negative curvature in DFT, and was followed down on both sides. A lower path, or another reaction altogether, may exist. Any barrier between the gas and the path's start wasn't searched for in DFT. Beside those counts, a second search from 22 new starts, with another learned potential, offered DFT one further path. The lowest product was also sought by a second search, from new starts. Paths were only sought at the bonds that have a relay nearby, but products at any of the site's like bonds. Adsorbed forms were then sought again, by 114 relaxations on PET-MAD, this time also keeping those in which a proton passes to a base. Some began on the nearby NH₂ groups, which was only tried for hydrogen halides. DFT relaxed none of the new forms.", "clusters": "A value “on a cluster” is the slab's in HSE06-D3(BJ), plus the named method's less HSE06-D3(BJ)'s on H11FN2O3Si2, which is cut from each structure around the reacting atoms, with H on its 6 cut bonds. A gas is its own cluster. Those runs are PySCF's, all-electron and scalar-relativistic (X2C), with density fitting and no counterpoise correction. The functionals are in x2c-TZVPPall with added diffuse functions, and the VV10 and rVV10 terms are evaluated on densities that were converged without them. CCSD(T) is on restricted Hartree–Fock orbitals in x2c-TZVPPall, with a frozen core, and without the empty natural orbitals that MP2 and HSE06 hardly fill. MP2 adds those orbitals and the step to x2c-QZVPPall with diffuse functions, without extrapolating. Whatever the cluster leaves out, such as most of a molecule's binding by dispersion, stays the hybrid's. As a test of the cut, the change from r²SCAN+rVV10 to HSE06-D3(BJ) in the barrier differs by 0.05 eV between cluster and slab, or 4% of that value. In six steps of deposition, ωB97M-V's values on a cluster lay a mean 0.07 eV (6%) from its values on the whole slab in our DFT code, mostly binding more, and 0.19 eV (25%) for one adsorption.", "zero_point_terms": "They are harmonic, from the vibrations of 13 atoms at and around the reacting bonds, with all the others held. DFT's are from central differences of 0.03 Å, which soften the turning of an X–H, so that a free H₂'s or HF's reads up to about 200i cm⁻¹. "}, "known_errors": ["Where 17 saddles from the same search were set against experiments, mostly for small molecules on silicon and metals, r²SCAN+rVV10's energy from the gas was off by 0.38 eV on average (70% of their mean size), and too low in 16. Against seven measured activation energies of eliminations from silanes, halodisilanes and germanes in the gas, r²SCAN+rVV10 with zero-point terms was off by 0.18 eV on average (8%), and missed our mark on the changes between like reactions (0.28 eV off, or about 100% of their mean size). On those molecules ωB97M-V (7%) and CCSD(T) (5%) met our marks. The highest step of one atom's removal didn't predict the measured activation energies of eight whole etches of Si and SiO₂, and missed our mark. Three of those, all by halogens or their atoms, had a stage for which no path to a stable product was found, and the other five were off by 0.8 eV on average (about 80%). These checks, and any counts of repeated searches, are from calculations in our DFT code, another code. The quickest 26 of 28 steps that were searched afresh in both codes had the same sort of outcome, though in one a search found only a part of the path. Their r²SCAN+rVV10 barriers and other energies differed by a mean 0.018 eV (under 2%), and by at most 0.05 eV but for two reaction energies (0.13 and 0.28 eV), whose searches probably found different products. The other 2 weren't compared.", "In a random 44 steps with a whole barrier, a harder search from another seed moved that by a mean 0.04 eV (3%), and lowered no highest saddle by over 0.05 eV, but in two it found only a barrier 0.3 or 0.5 eV (5 or 48%) higher. Of eight with a partial or stray path, it lowered one by 1.05 eV (75% of those barriers' mean). Of 11 with no barrier, it gave a saddle in one. ", "Energies are electronic ones, extrapolated to no smearing, with no zero-point, thermal or entropy terms and no spin–orbit coupling. They hold for this slab and coverage, and the slab's size wasn't varied for this case.", "A lower adsorbed form may still lie nearby. "], "doubts": ["Some of these results are doubtful; see the notes after them."], "reacting_bonds": {"mechanism_searched": "The reacting Si atom gains F, and the N atom from which it parts gains H. The proton goes by way of a neighbouring group of the surface, which takes it and gives up one of its own.", "site_and_mechanism": "by a relay", "bonds_to_form": ["Si81–F121", "N97–H122", "N109–H101"], "bonds_to_break": ["F121–H122", "N97–H101", "Si81–N109"]}, "outcome": "Two saddles were found on the path.", "values": [{"quantity": "barrier", "definition": "The energy of saddle 2 less that of the adsorbed complex. It's the path's largest rise from a minimum to a later saddle. The path itself starts 0.13 eV above the latter, and no barrier between those two was calculated.", "eV": {"r²SCAN+rVV10": 1.08, "CCSD(T) on a cluster": 1.29, "HSE06-D3(BJ)": 1.3, "rev-vdW-DF2": 1.1, "RPBE": 1.45, "ωB97M-V on a cluster": 1.25}, "agreement": "The slab's 3 methods with dispersion span 0.22 eV, or 20% of r²SCAN+rVV10's value.", "zero_point_term_to_add_eV": {"r²SCAN+rVV10": 0.04}}, {"quantity": "saddle's energy from the gas", "definition": "The energy of saddle 2 less that of the reactants apart. It's negative where the saddle lies below the gas's level.", "eV": {"r²SCAN+rVV10": 0.38, "CCSD(T) on a cluster": 0.74, "HSE06-D3(BJ)": 0.64, "rev-vdW-DF2": 0.45, "RPBE": 1.02, "ωB97M-V on a cluster": 0.66}, "agreement": "The slab's 3 methods with dispersion agree on the sign, and span 0.26 eV, or 68% of r²SCAN+rVV10's value. RPBE, without dispersion, has the same sign as r²SCAN+rVV10.", "zero_point_term_to_add_eV": {"r²SCAN+rVV10": 0.13}}, {"quantity": "reverse barrier", "definition": "The energy of saddle 2 less that of the path's end. It's the largest such rise on the way back from the path's end.", "eV": {"r²SCAN+rVV10": 1.53, "CCSD(T) on a cluster": 1.84, "HSE06-D3(BJ)": 1.69, "rev-vdW-DF2": 1.47, "RPBE": 1.92, "ωB97M-V on a cluster": 1.73}, "agreement": "The slab's 3 methods with dispersion span 0.22 eV, or 14% of r²SCAN+rVV10's value.", "zero_point_term_to_add_eV": {"r²SCAN+rVV10": 0.04}}, {"quantity": "adsorption energy", "definition": "The energy of the adsorbed complex less that of the reactants apart. It's negative where the gas binds, before it reacts. Only places near the reacting sites were searched.", "eV": {"r²SCAN+rVV10": -0.71, "CCSD(T) on a cluster": -0.55, "HSE06-D3(BJ)": -0.66, "rev-vdW-DF2": -0.65, "RPBE": -0.43, "ωB97M-V on a cluster": -0.59}, "agreement": "The slab's 3 methods with dispersion agree on the sign, and span 0.06 eV, or 8% of r²SCAN+rVV10's value. RPBE, without dispersion, has the same sign as r²SCAN+rVV10.", "zero_point_term_to_add_eV": {"r²SCAN+rVV10": 0.09}}, {"quantity": "reaction energy", "definition": "The energy of the products apart less that of the reactants apart. It's negative where the step releases energy. The surface after was relaxed from this path's end, and may not be in its lowest form.", "eV": {"r²SCAN+rVV10": -0.85, "CCSD(T) on a cluster": -0.83, "HSE06-D3(BJ)": -0.75, "rev-vdW-DF2": -0.75, "RPBE": -0.91, "ωB97M-V on a cluster": -0.8}, "agreement": "The slab's 3 methods with dispersion agree on the sign, and span 0.10 eV, or 12% of r²SCAN+rVV10's value. RPBE, without dispersion, has the same sign as r²SCAN+rVV10.", "zero_point_term_to_add_eV": {"r²SCAN+rVV10": 0.04}}, {"quantity": "reaction energy before anything leaves", "definition": "The energy of the path's end less that of the reactants apart.", "eV": {"r²SCAN+rVV10": -1.16, "CCSD(T) on a cluster": -1.1, "HSE06-D3(BJ)": -1.04, "rev-vdW-DF2": -1.02, "RPBE": -0.9, "ωB97M-V on a cluster": -1.08}, "agreement": "The slab's 3 methods with dispersion agree on the sign, and span 0.14 eV, or 12% of r²SCAN+rVV10's value. RPBE, without dispersion, has the same sign as r²SCAN+rVV10.", "zero_point_term_to_add_eV": {"r²SCAN+rVV10": 0.09}}, {"quantity": "desorption energy of what leaves", "definition": "The energy of the products apart less that of the path's end. It includes the surface's relaxation afterwards, and no barrier to it was searched for.", "eV": {"r²SCAN+rVV10": 0.31, "CCSD(T) on a cluster": 0.28, "HSE06-D3(BJ)": 0.29, "rev-vdW-DF2": 0.27, "RPBE": -0.01, "ωB97M-V on a cluster": 0.28}, "agreement": "The slab's 3 methods with dispersion agree on the sign, and span 0.04 eV, or 13% of r²SCAN+rVV10's value.", "zero_point_term_to_add_eV": {"r²SCAN+rVV10": -0.05}}], "rate_constants": {"about": "log₁₀ of rates in s⁻¹ over one saddle at one site, by harmonic transition-state theory. Each takes its method's energies, and r²SCAN+rVV10's quantum vibrations of the atoms that the zero-point terms cover, with those under 50 cm⁻¹ raised to that. The spread is that of the methods with dispersion. It isn't the whole error, since tunnelling, other paths, anharmonic motion and the other atoms' entropy are left out. None is given where a barrier is too low for the theory, or from a molecule that the method binds by under 3kT. They haven't been checked against measurements, and aren't rates of growth or etching.", "tables": [{"of": "From the gas over saddle 2. It's for a free site and an ideal gas at 1 Torr, and holds while adsorbed molecules mostly desorb again. None is given where they would mostly fill the site.", "rates": [{"celsius": 25, "log10_per_second": {"r²SCAN+rVV10": null, "CCSD(T) on a cluster": -12.3, "HSE06-D3(BJ)": null, "rev-vdW-DF2": -7.5, "RPBE": -17.1, "ωB97M-V on a cluster": -11.0}}, {"celsius": 250, "log10_per_second": {"r²SCAN+rVV10": -3.1, "CCSD(T) on a cluster": -6.5, "HSE06-D3(BJ)": -5.7, "rev-vdW-DF2": -3.8, "RPBE": -9.3, "ωB97M-V on a cluster": -5.8}, "spread_in_decades": 3.4}, {"celsius": 600, "log10_per_second": {"r²SCAN+rVV10": -1.4, "CCSD(T) on a cluster": -3.5, "HSE06-D3(BJ)": -3.0, "rev-vdW-DF2": -1.9, "RPBE": -5.2, "ωB97M-V on a cluster": -3.1}, "spread_in_decades": 2.1}]}, {"of": "From the adsorbed complex over saddle 2. The molecule can desorb instead, so this doesn't rank gases by how readily they react.", "rates": [{"celsius": 25, "log10_per_second": {"r²SCAN+rVV10": -7.1, "CCSD(T) on a cluster": -10.6, "HSE06-D3(BJ)": -10.8, "rev-vdW-DF2": -7.4, "RPBE": -13.4, "ωB97M-V on a cluster": -9.9}, "spread_in_decades": 3.7}, {"celsius": 250, "log10_per_second": {"r²SCAN+rVV10": 0.9, "CCSD(T) on a cluster": -1.1, "HSE06-D3(BJ)": -1.2, "rev-vdW-DF2": 0.7, "RPBE": -2.7, "ωB97M-V on a cluster": -0.7}, "spread_in_decades": 2.1}, {"celsius": 600, "log10_per_second": {"r²SCAN+rVV10": 5.1, "CCSD(T) on a cluster": 3.9, "HSE06-D3(BJ)": 3.8, "rev-vdW-DF2": 5.0, "RPBE": 2.9, "ωB97M-V on a cluster": 4.1}, "spread_in_decades": 1.3}]}, {"of": "Backwards from the path's end over saddle 2. The molecule can desorb instead, so this doesn't rank gases by how readily they react.", "rates": [{"celsius": 25, "log10_per_second": {"r²SCAN+rVV10": -16.0, "CCSD(T) on a cluster": -21.2, "HSE06-D3(BJ)": -18.6, "rev-vdW-DF2": -15.0, "RPBE": null, "ωB97M-V on a cluster": -19.4}, "spread_in_decades": 6.2}, {"celsius": 250, "log10_per_second": {"r²SCAN+rVV10": -5.2, "CCSD(T) on a cluster": -8.1, "HSE06-D3(BJ)": -6.6, "rev-vdW-DF2": -4.6, "RPBE": null, "ωB97M-V on a cluster": -7.1}, "spread_in_decades": 3.5}, {"celsius": 600, "log10_per_second": {"r²SCAN+rVV10": 0.5, "CCSD(T) on a cluster": -1.3, "HSE06-D3(BJ)": -0.4, "rev-vdW-DF2": null, "RPBE": null, "ωB97M-V on a cluster": -0.7}}]}]}, "notes": ["Where two minima follow each other on the path, the saddle between them wasn't located. They can differ in conformation or in bonding.", "Si81–N109 parted between intermediate 2 and the path's end, along a rough scan that rose by 0.03 eV at most and stayed below the highest saddle.", "A separate search over sites and conformers found no product of this equation alone that lies more than 0.05 eV below this path's."], "states": {"about": "All of these are r²SCAN+rVV10's, unless a key names another method. An atom's number is its place in the cell, and a bonded neighbour is any atom within about 1.3 times the sum of the covalent radii, which at a saddle can be a mere contact. Energies count from the surface before the step, with any arriving gas far away. An imaginary wavenumber is from DFT's curvature along a direction that the optimiser's model gave, so its size is roughly a lower limit. Stiff vibrations are the harmonic ones above 1300 cm⁻¹, of the atoms around the reacting bonds alone. A slab's gap and edges are those of the whole thin slab at its k-points, surface states and underside included, so they aren't the material's own. Where a molecule has no bound empty level, its LUMO is a state of its box. The dipole is the whole cell's, and is positive where its positive end is on top. Bader's charges are from VASP's smooth valence density, in basins that critic2 found, and in tests lay up to 0.23 e from those of our DFT code (about 6% of Si's, and 10% of H's). ", "in_order": [{"state": "the surface before the step", "is": "a minimum", "lengths_Å": {"N109–H101": 2.45, "N97–H101": 1.02, "Si81–N109": 1.71}, "stiff_vibrations_per_cm": [1560, 1594, 3431, 3468, 3578, 3613], "bonded_neighbours_Å": {"Si81": "O78 1.62, O85 1.62, O57 1.63, N109 1.71", "N97": "H105 1.01, H101 1.02, Si73 1.71", "H101": "N97 1.02", "N109": "H117 1.01, H113 1.02, Si81 1.71"}, "bader_charges_e": {"Si81": 3.21, "N97": -1.69, "H101": 0.49, "N109": -1.69}, "gap_eV": {"r²SCAN+rVV10": 5.43, "HSE06-D3(BJ)": 6.05}, "band_edges_from_the_vacuum_eV": {"r²SCAN+rVV10": {"highest_filled": -5.93, "lowest_empty": -0.5}, "HSE06-D3(BJ)": {"highest_filled": -6.7, "lowest_empty": -0.64}}, "dipole_e_Å": 1.29}, {"state": "the arriving gas", "is": "a molecule of HF", "lengths_Å": {"F121–H122": 0.92}, "stiff_vibrations_per_cm": [4055], "bonded_neighbours_Å": {"F121": "H122 0.92", "H122": "F121 0.92"}, "bader_charges_e": {"F121": -0.77, "H122": 0.77}, "homo_lumo_gap_eV": {"r²SCAN+rVV10": 9.72, "HSE06-D3(BJ)": 10.73}}, {"state": "the adsorbed complex", "is": "a minimum off the path, the lowest that was found with the gas whole, which may lie at another site", "energy_eV": -0.71, "lengths_Å": {"F121–H122": 1.01, "H122–N97": 1.52, "F121–H115": 1.9}, "stiff_vibrations_per_cm": [1558, 1596, 2420, 3380, 3478, 3515, 3612], "bonded_neighbours_Å": {"N97": "H105 1.02, H101 1.02, Si73 1.75", "H115": "N111 1.01", "F121": "H122 1.01", "H122": "F121 1.01"}, "bader_charges_e": {"N97": -1.65, "H115": 0.52, "F121": -0.8, "H122": 0.7, "sum over the atoms from the gas": -0.11}, "gap_eV": {"r²SCAN+rVV10": 5.18, "HSE06-D3(BJ)": 5.83}, "dipole_e_Å": 0.87}, {"state": "the path's start", "is": "a minimum", "energy_eV": -0.58, "lengths_Å": {"Si81–F121": 4.13, "N97–H122": 1.52, "N109–H101": 3.58, "F121–H122": 1.01, "N97–H101": 1.02, "Si81–N109": 1.69}}, {"state": "saddle 1", "is": "a saddle", "energy_eV": 0.15, "lengths_Å": {"Si81–F121": 2.11, "N97–H122": 1.18, "N109–H101": 3.48, "F121–H122": 1.31, "N97–H101": 1.03, "Si81–N109": 1.71}, "angles_deg": {"H122–F121–Si81": 117, "N109–Si81–F121": 77, "F121–H122–N97": 178, "H101–N97–H122": 107, "N97–H101–N109": 96, "Si81–N109–H101": 91}, "imaginary_wavenumber_per_cm": 223, "bonded_neighbours_Å": {"Si81": "O78 1.64, O57 1.65, O85 1.67, N109 1.71, F121 2.11", "N97": "H105 1.02, H101 1.03, H122 1.18, Si73 1.81", "H101": "N97 1.03", "N109": "H113 1.00, H117 1.01, Si81 1.71", "F121": "Si81 2.11", "H122": "N97 1.18"}, "bader_charges_e": {"Si81": 3.23, "N97": -1.58, "H101": 0.51, "N109": -1.63, "F121": -0.81, "H122": 0.61}, "gap_eV": {"r²SCAN+rVV10": 4.9, "HSE06-D3(BJ)": 5.54}, "dipole_e_Å": 1.13}, {"state": "intermediate 1", "is": "a minimum", "energy_eV": 0.1, "lengths_Å": {"Si81–F121": 1.84, "N97–H122": 1.07, "N109–H101": 3.51, "F121–H122": 1.62, "N97–H101": 1.03, "Si81–N109": 1.73}}, {"state": "saddle 2", "is": "a saddle", "energy_eV": 0.38, "lengths_Å": {"Si81–F121": 1.72, "N97–H122": 1.03, "N109–H101": 1.64, "F121–H122": 2.37, "N97–H101": 1.14, "Si81–N109": 1.85}, "angles_deg": {"H122–F121–Si81": 107, "N109–Si81–F121": 81, "F121–H122–N97": 120, "H101–N97–H122": 99, "N97–H101–N109": 162, "Si81–N109–H101": 101}, "bonded_neighbours_Å": {"Si81": "O57 1.66, O78 1.69, O85 1.70, F121 1.72, N109 1.85", "N97": "H105 1.02, H122 1.03, H101 1.14, Si73 1.84", "H101": "N97 1.14", "N109": "H117 1.01, H113 1.02, Si81 1.85", "F121": "Si81 1.72", "H122": "N97 1.03"}, "bader_charges_e": {"Si81": 3.23, "N97": -1.56, "H101": 0.55, "N109": -1.51, "F121": -0.87, "H122": 0.52}, "gap_eV": {"r²SCAN+rVV10": 4.9, "HSE06-D3(BJ)": 5.51}, "dipole_e_Å": 1.19}, {"state": "intermediate 2", "is": "a minimum", "energy_eV": -0.72, "lengths_Å": {"Si81–F121": 1.64, "N97–H122": 1.02, "N109–H101": 1.02, "F121–H122": 3.08, "N97–H101": 2.58, "Si81–N109": 2.11}, "stiff_vibrations_per_cm": [1576, 1623, 1648, 3414, 3464, 3530, 3548, 3572], "bonded_neighbours_Å": {"Si81": "O57 1.64, O85 1.64, O78 1.66, F121 1.64, N109 2.11", "N97": "H105 1.01, H122 1.02, Si73 1.73", "H101": "N109 1.02", "N109": "H117 1.01, H113 1.01, H101 1.02, Si81 2.11", "F121": "Si81 1.64", "H122": "N97 1.02"}, "bader_charges_e": {"Si81": 3.25, "N97": -1.61, "H101": 0.48, "N109": -1.38, "F121": -0.86, "H122": 0.44}, "gap_eV": {"r²SCAN+rVV10": 4.97, "HSE06-D3(BJ)": 5.59}, "dipole_e_Å": 1.21}, {"state": "the path's end", "is": "a minimum", "energy_eV": -1.16, "lengths_Å": {"Si81–F121": 1.59, "N97–H122": 1.01, "N109–H101": 1.01, "F121–H122": 2.67, "N97–H101": 5.94, "Si81–N109": 4.77}, "stiff_vibrations_per_cm": [1583, 1640, 1654, 3432, 3514, 3553, 3575, 3601], "bonded_neighbours_Å": {"Si81": "F121 1.59, O78 1.61, O57 1.61, O85 1.61", "N97": "H105 1.01, H122 1.01, Si73 1.71", "H101": "N109 1.01", "N109": "H113 1.01, H101 1.01, H117 1.02", "F121": "Si81 1.59", "H122": "N97 1.01"}, "bader_charges_e": {"Si81": 3.26, "N97": -1.66, "H101": 0.44, "N109": -1.26, "F121": -0.85, "H122": 0.47}, "gap_eV": {"r²SCAN+rVV10": 5.25, "HSE06-D3(BJ)": 5.96}, "dipole_e_Å": 0.89}, {"state": "the surface after the step", "is": "a minimum", "lengths_Å": {"Si81–F121": 1.59, "N97–H122": 1.01, "F121–H122": 2.66}, "stiff_vibrations_per_cm": [1583, 3506, 3592], "bonded_neighbours_Å": {"Si81": "F121 1.59, O78 1.61, O85 1.61, O57 1.61", "N97": "H105 1.01, H122 1.01, Si73 1.71", "F121": "Si81 1.59", "H122": "N97 1.01"}, "bader_charges_e": {"Si81": 3.26, "N97": -1.66, "F121": -0.85, "H122": 0.46}, "gap_eV": {"r²SCAN+rVV10": 5.25, "HSE06-D3(BJ)": 5.93}, "band_edges_from_the_vacuum_eV": {"r²SCAN+rVV10": {"highest_filled": -5.89, "lowest_empty": -0.65}, "HSE06-D3(BJ)": {"highest_filled": -6.66, "lowest_empty": -0.72}}, "dipole_e_Å": 0.98}, {"state": "the leaving gas", "is": "a molecule of NH₃", "lengths_Å": {"N109–H101": 1.01}, "stiff_vibrations_per_cm": [1661, 1662, 3443, 3564, 3565], "bonded_neighbours_Å": {"H101": "N109 1.01", "N109": "H117 1.01, H113 1.01, H101 1.01"}, "bader_charges_e": {"H101": 0.39, "N109": -1.2}, "homo_lumo_gap_eV": {"r²SCAN+rVV10": 6.21, "HSE06-D3(BJ)": 6.76}}]}, "structures": {"about": "Positions in Å of the reacting groups and the atoms that hold them, with the vacuum along +z. The minima and saddles are r²SCAN+rVV10's. The slab is periodic in its plane, so two bonded atoms may be printed a cell apart.", "the path's start": "O57 5.33 11.12 11.72; Si73 5.03 7.33 12.36; O78 3.85 13.12 12.40; Si81 5.17 12.28 12.85; O85 6.45 13.28 12.86; N97 5.11 7.81 14.04; H101 6.04 8.17 14.27; H105 4.97 7.00 14.65; N109 5.11 11.63 14.40; H113 4.40 10.97 14.70; H117 5.49 12.15 15.17; F121 3.46 9.34 15.18; H122 4.10 8.76 14.66", "saddle 1": "O57 5.45 11.10 11.74; Si73 4.98 7.40 12.20; O78 3.79 12.95 12.54; Si81 5.13 12.12 13.01; O85 6.34 13.25 12.82; N97 4.98 8.28 13.78; H101 5.94 8.46 14.09; H105 4.51 7.77 14.52; N109 5.51 11.87 14.66; H113 4.90 11.39 15.29; H117 6.12 12.54 15.10; F121 3.88 10.50 13.57; H122 4.45 9.33 13.67", "saddle 2": "O57 5.27 10.79 11.72; Si73 5.04 7.41 12.20; O78 4.09 13.06 12.35; Si81 5.11 11.87 12.97; O85 6.48 12.88 12.83; N97 4.93 8.44 13.72; H101 5.54 9.39 13.91; H105 5.00 7.87 14.56; N109 5.96 10.92 14.31; H113 5.52 11.07 15.22; H117 6.94 11.17 14.39; F121 3.73 11.21 13.76; H122 3.99 8.85 13.71", "the path's end": "O57 5.31 11.06 11.71; Si73 5.02 7.38 12.38; O78 3.81 13.10 12.39; Si81 5.13 12.27 12.75; O85 6.43 13.22 12.84; N97 5.22 8.01 13.96; H101 9.99 11.41 14.97; H105 4.92 7.44 14.74; N109 9.04 11.42 15.34; H113 9.00 12.08 16.10; H117 8.44 11.76 14.60; F121 4.94 11.64 14.19; H122 4.96 8.97 14.13"}, "notes_on_the_results": {"doubts": ["Its top sheet keeps the crystal's tilts. In r²SCAN+rVV10 another pattern of tilts is lower, by 9 meV for each NH₂."]}, "run_times": ["search for the step's paths with the learned potential PET-MAD and D3(BJ) (122 atoms): 7,302 s on 16 vCPUs (AMD EPYC).", "starts for a second search with the learned potential PET-MAD and D3(BJ) (122 atoms): 471 s on 8 vCPUs (AMD EPYC).", "searches for saddles and their ends with a learned potential, and not DFT (122 atoms): 198 s on one shared H100.", "single points on a second search's paths with the learned potential PET-MAD and D3(BJ) (122 atoms): 239 s on 4 vCPUs (AMD EPYC).", "search for the lowest product with the learned potential PET-MAD and D3(BJ), 2 runs (122 atoms): 428 to 623 s each on 16 vCPUs (AMD EPYC).", "first guesses at the step's saddles with the learned potential PET-MAD and D3(BJ) (122 atoms): 294 s on 16 vCPUs (Intel Xeon).", "relaxations with a learned potential, and not DFT (118 atoms): 12 s on one shared H100.", "checks of the proposed structures with the learned potential PET-MAD and D3(BJ) (122 atoms): 41 s on 8 vCPUs (Intel Xeon).", "search for adsorbed complexes with the learned potential PET-MAD and D3(BJ) (122 atoms): 463 s on 16 vCPUs (Intel Xeon).", "single points of a molecule or a capped cluster in HSE06-D3(BJ), ωB97M-V, r²SCAN+rVV10, in a triple-zeta basis, in PySCF, 9 runs (2 to 19 atoms): 8 to 135 s each on 8 vCPUs (AMD EPYC, Intel Xeon).", "CCSD(T) of a molecule or a capped cluster in a triple-zeta basis, with MP2 in a quadruple-zeta one, in PySCF, 7 runs (15 to 19 atoms): 177 to 600 s each on 16 vCPUs (AMD EPYC, Intel Xeon).", "CCSD(T) of a molecule or a capped cluster in a triple-zeta basis, with MP2 in a quadruple-zeta one, in PySCF, 2 runs (2 to 4 atoms): 7 to 10 s each on 8 vCPUs (AMD EPYC)."]}